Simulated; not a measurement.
{"formula": "Na2MnGe2Se6", "space_group": "I4/mcm", "property": "relaxed structure and ground state", "method": {"name": "AM05", "program": "VASP 6.6.1", "in_general": "The crystal is relaxed with density functional theory in VASP, a plane-wave PAW code, using AM05, a GGA functional, with spin. DFT starts from a learned potential's guess (PET-MAD or PET-OMat) where that lies near the starting structure, and from the starting structure too where the guess goes far. A few collinear magnetic orders are tried wherever a moment survives, and the relaxation keeps the starting symmetry unless such an order lowers it. All this is at 0 K, for perfectly ordered crystals, without zero-point energy, spin–orbit coupling, a Hubbard U or long-range dispersion forces. VASP gives the energies, forces and stresses, and our own optimiser moves the atoms and the cell, with the stress corrected for the finite cutoff."}, "values": {"volume_Å3_per_atom": 26.59, "density_g_per_cm3": 4.09, "formation_energy_eV_per_atom": -0.542, "band_gap_eV": 1.02, "least_direct_gap_eV": 1.06, "magnetic_order": "antiferromagnetic", "net_spin_moment_μB_per_formula_unit": 0.0, "largest_atomic_spin_moment_μB": 4.08}, "structure": {"cell": {"a": 7.874, "c": 18.868}, "sites": [["Na", "8f", 0, 0, 0.1165], ["Mn", "4b", 0, 0.5, 0.25], ["Ge", "8g", 0, 0.5, 0.0846], ["Se", "8h", 0.1626, 0.6626, 0], ["Se", "16l", 0.1681, 0.6681, 0.3399]], "relaxed_in": "AM05", "starting_structure": "a measured one from the Crystallography Open Database", "before_relaxation": {"space_group": "I4/mcm", "cell": {"a": 7.772, "c": 19.077}, "sites": [["Na", "8f", 0, 0, 0.113], ["Mn", "4b", 0, 0.5, 0.25], ["Ge", "8g", 0, 0.5, 0.0842], ["Se", "8h", 0.1624, 0.6624, 0], ["Se", "16l", 0.1705, 0.6705, 0.3423]]}}, "measured": ["Measured at 153 K: a = 7.772 Å and c = 19.077 Å (Zhou et al., Journal of Materials Chemistry C, 2016; COD 7235124). The relaxed volume is 1.5% larger. In the measured cell, the relaxed fractional coordinates put every atom within 0.07 Å of its measured place."], "notes_on_the_results": {"notes": ["Relaxed Na₂MnGe₂Se₆: space group I4/mcm, 22 atoms in the primitive cell, 26.59 Å³ per atom, 4.09 g/cm³", "Neighbours: Na has 8 Se (4 at 3.04 and 4 at 3.68 Å). Mn has 4 Se at 2.53 Å [MnSe₄ tetrahedron, angles 96 to 117°]. Ge has 4 Se (2 at 2.35 and 2 at 2.41 Å) [GeSe₄ tetrahedron, angles 97 to 114°]. Se1 has 2 Ge at 2.41 Å (83° apart) and 4 Na at 3.68 Å. Se2 has 1 Ge at 2.35 Å, 1 Mn at 2.53 Å (Ge–Se–Mn 79°) and 2 Na at 3.04 Å. The shortest Mn–Ge distance is 3.12 Å, Ge–Ge 3.19 Å and Na–Ge 3.98 Å.", "DFT ends in this structure both from the starting structure and from a learned potential's guess.", "Formation energy: −0.542 eV per atom, from bcc Na (space group Im-3m), fcc Mn (space group Fm-3m, not its usual form), Ge (space group Fd-3m) and trigonal Se (space group P3_121).", "Magnetism: antiferromagnetic, with no net moment. Spins are opposed in all of the Mn–Mn pairs at 5.57 Å and in none at 7.87 Å. The spins form alternating (100) layers, 3.9 Å apart. The moments within atomic spheres, whose radii are about 0.4 of each atom's shortest bond and so grow with it, are Mn ±4.08 μB.", "This is the lowest state found from seven collinear starts. On the structure relaxed from parallel spins, rougher runs with fewer k-points give the states these energies in meV per Mn, by the share of Mn–Mn pairs that are opposed: this order (all at 5.57 Å and none at 9.43 Å), −15.4; half at 5.57 Å and half at 9.43 Å, −12.5; none at 5.57 Å and all at 9.43 Å, −11.6; half at 5.57 Å and all at 9.43 Å, −9.5; parallel, 0. With the full k-points, and relaxed only where that promised a gain, this state lies 17.7 meV per Mn below parallel spins. Relaxing this order promised next to no gain, so its structure is the one to which the parallel start relaxed. The list leaves out further states, from −8.7 up.", "Band gap (AM05): 1.02 eV, indirect. The least direct gap is 1.06 eV. That is in the zone of the magnetic cell, which is twice as large as the crystal's primitive cell and folds its bands."]}, "run_times": {"this_calculation": ["VASP, AM05 single point, 14 runs (spin-polarised): from 89 s (22 atoms, 16 k-points, light settings) to 93 min (44 atoms, 8 k-points, light settings) on 32 vCPUs, summing to 8.2 h.", "The learned potential PET-OMat, finite-difference Hessian to precondition DFT's relaxation, 4 runs (22 atoms): 9 to 15 s each on 4 vCPUs (AMD EPYC), summing to 44 s.", "VASP, AM05 relaxation, 4 runs (22 atoms, spin-polarised): from 32 min (9 k-points, 3 steps) to 74 min (3×3×3 k-mesh, 3 steps) on 32 vCPUs (AMD EPYC), summing to 3.1 h.", "VASP, AM05 single point with band energies (44 atoms, 16 k-points, bands at 29 k-points, spin-polarised): 40 min on 32 vCPUs (AMD EPYC).", "Together these used 385 vCPU-hours."]}}